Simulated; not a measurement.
{"formula": "MgSiO3", "space_group": "C2/c", "property": "point defect", "of": {"defect": "F on O's site", "site": ["O", "8f", 0.1222, 0.2521, 0.1579]}, "method": {"name": "r²SCAN supercell at one k-point, searched from several starting structures in PBEsol, corrected for its size, and set against HSE06's band edges", "program": "VASP 6.6.1, with our DFT code for the band edges and the permittivity, and pydefect 0.10.1 for the correction", "known_error": "Twenty donors' levels were 0.15 eV from measured ones on average, but the seven deeper than 0.1 eV were 0.4 off and the worst 1.4; formation energies were 0.5 eV off for Schottky and Frenkel pairs, nearly all in halides, and a like calculation of neutral oxygen vacancies was 0.8 eV off."}, "notes": ["The remaining notes are on the crystal's structure and ground state.", "The gap in r²SCAN is typically 20 to 30% too narrow, by our tests."], "caution": "Some of these results are doubtful; see the notes after them.", "values": {"host_band_gap_eV": 6.58, "stable_charges": [1, -1], "transition_levels": [{"charges": "+1/-1", "above_valence_band_eV": 5.55, "below_conduction_band_eV": 1.03}], "formation_energy_with_fermi_level_at_valence_band_top_eV": {"+1": -2.8, "0": 2.94, "-1": 8.3}, "formation_energy_with_fermi_level_in_mid_gap_eV": 0.49, "growth_for_these_energies": {"favours_the_defect": "most", "chemical_potentials_from_elements_at_0_K_eV": {"F": -5.08, "O": -4.53}, "in_equilibrium_with": ["elemental Si", "solid SiO₂ from the Materials Project", "solid Mg₂SiO₄ from the Materials Project", "solid Mg₇Si₈O₂₂F₂ from the Materials Project"]}, "capture_of_a_carrier": {"charge_before": -1, "captures": "hole", "zero_phonon_line_eV": 5.36, "relaxation_energy_eV": 1.87, "mean_phonon_energy_meV": 67, "huang_rhys_factor": 27.9, "classical_barrier_to_nonradiative_capture_eV": 1.63, "emission_peak_if_radiative_eV": 3.49, "emission_width_at_300_K_eV": 0.9}}, "structure": {"cell": {"a": 10.064, "b": 8.719, "c": 5.309, "beta": 112.5}, "sites": [["Mg", "4e", 0, 0.0976, 0.25], ["Mg", "4e", 0, 0.7378, 0.25], ["Si", "8f", 0.2081, 0.4097, 0.2039], ["O", "8f", 0.1183, 0.0931, 0.6647], ["O", "8f", 0.1222, 0.2521, 0.1579], ["O", "8f", 0.1513, 0.4709, 0.8827]], "relaxed_in": "r²SCAN", "starting_structure": "a calculated one from the Materials Project"}, "ground_state": {"method": "r²SCAN", "program": "our DFT code", "energy_above_hull_meV_per_atom": 7, "magnetic_order": "none"}, "notes_on_the_results": {"notes": ["Charges from +1 to −1 were calculated, in a supercell of 80 atoms whose images lie 10.1 Å apart. There, at one mean-value k-point, away from Γ, VASP relaxed 13 defect structures with PBEsol, and then, with r²SCAN, the best at each charge that the defect held. A relaxation stops, often at its first step in the second functional, once it is predicted to gain under 4 meV more in the first or 8 meV in the second, and that gain is counted. One that runs out of steps may have up to 50 meV left. The size correction (after Kumagai and Oba) uses a static permittivity of 6.0 to 7.0 by axis. Of three sites it is on the one that is lowest at a charge of +1, by 0.48 and 1.16 eV in PBEsol. Its other charges were started only there, and on another site its levels may differ.", "Aligned by the mean electrostatic potential, HSE06's valence-band top lies 0.87 eV below r²SCAN's, and its conduction-band bottom 0.24 eV above r²SCAN's, whose gap is 5.47 eV with the supercell's settings. Unless it is said below, a deep level stays put while those edges move, so its depth changes by that edge's shift.", "The level (+1/−1) takes more than one electron at once (negative U), and there the charge 0 lies 0.19 eV higher.", "At a charge of +1, it has 1 Si at 1.67 Å and 2 Mg at 2.24 Å, where O had 1 Si at 1.59 Å and 2 Mg at 2.01 to 2.04 Å. At a charge of −1, it has 2 Mg at 1.87 to 2.00 Å and 1 Si at 2.13 Å, where O had 1 Si at 1.59 Å and 2 Mg at 2.01 to 2.04 Å, and lies 1.2 Å off the site.", "At a charge of −1 the defect can capture a hole from the valence-band top, which frees 5.36 eV. The atoms then move, by 3.0 amu^½ Å in mass-weighted distance, and give 1.87 eV to phonons, so the emission peaks at 3.49 eV. Of that relaxation, 0.44 eV is the correction for the cell's size, mostly for the ions' polarisation beyond it. The motion and its forces are only those within the cell. By the forces that set off that motion, the phonons' mean energy is 67 meV, and so the Huang–Rhys factor is 28. That makes the band 0.83 eV wide at half its height in the cold, and 0.90 eV at 300 K. The two states' parabolas cross 1.6 eV up, which is the classical barrier to capture without light. Any error in HSE06's gap passes into these energies. This capture is at the level (0/−1), 5.36 eV above the valence-band top and 1.22 eV below the conduction-band bottom. That isn't among the levels above, since the state at a charge of 0 misses being stable by 0.19 eV where it comes nearest. In that state, with one unpaired electron and 64% of the atoms' spin on one Si and one O, it has 1 Si at 1.85 Å and 2 Mg at 1.95 to 2.04 Å, where O had 1 Si at 1.59 Å and 2 Mg at 2.01 to 2.04 Å, and lies 0.7 Å off the site. Stiff modes rule the phonons' mean energy, so the Huang–Rhys factor is a lower bound. The hole is taken from its band's edge, though by this method it first traps itself in this crystal, by 0.91 eV, which would lower the zero-phonon line by as much. In our tests in GaN, this method's emission peaks were 0.15 to 0.9 eV too low.", "F₂ and O₂ are taken as no richer than at 1000 K and 1 bar, and all else is at 0 K. With the Fermi level less than 2.80 eV above the valence-band top its energy is below zero, so it would form until it had pushed the Fermi level back.", "Only the nearest neighbours are listed, so longer bonds may be left out. HSE06 often makes so wide a gap too narrow, by a few tenths of an eV or, in the widest, by over 2 eV, so levels may lie further from one edge or both than is given, and one just inside the true gap may be missed. The edges' error also passes into the formation energies of charged states, and of those with a shallow or localised carrier.", "The remaining notes are on the crystal's structure and ground state.", "The crystal lies 7 meV per atom above another structure of this formula, a measured one (COD 1548551) in space group P2_1/c."]}, "run_times": {"this_property": ["Our DFT code, r²SCAN single point (20 atoms, 45 k-points): 10 s on 4 vCPUs (AMD EPYC 7R43).", "Our DFT code, HSE06 single point with band energies (20 atoms, 30 k-points, bands at 1 k-point): 41 s on 16 vCPUs (AMD EPYC).", "Our DFT code, r²SCAN single point with band energies (20 atoms, 100 k-points, bands at 4 k-points): 12 s on 4 vCPUs (AMD EPYC).", "Our DFT code, r²SCAN DFPT Γ-point phonons, permittivity and Born charges with their ground state (20 atoms, 45 k-points, further k-points of its own for the field's response): 2.0 min on 4 vCPUs (Intel Xeon Platinum 8488C).", "pydefect, finite-size charge corrections, 13 runs: 2 to 3 s each on 4 vCPUs (AMD EPYC), summing to 33 s.", "Its runs, timed or not, include those on the perfect crystal, and any on an element, but not those behind its hull of competing phases."]}}